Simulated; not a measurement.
{"formula": "Fe3Al", "space_group": "Fm-3m", "property": "vacancy", "of": {"defect": "Al vacancy", "charge": 0}, "method": {"name": "r²SCAN supercell, relaxed in a fixed cell", "program": "dft", "known_error": "In 25 pure metals the vacancy's energy was 0.3 eV from the measured one on average and up to 1.1 eV off; no alloy or metallic compound was checked, and of magnetic compounds only two oxides, whose O vacancies were 0.3 and 0.9 eV too high."}, "notes": ["It is in a ferromagnetic supercell of 64 atoms that repeats every 10.0 Å.", "In the compound the chemical potential of Al is at most its element's, and wherever it is lower, the vacancy costs less by as much.", "The remaining notes are on the crystal's structure and ground state.", "A real form can lie above another if it is made at high pressure or temperature. DFT can also misrank two forms, as r²SCAN puts rutile above anatase, and hcp Co above bcc.", "r²SCAN puts the magnetic metals Cr, Fe and Co too low in energy beside many of their compounds, so one that has been made can seem unstable, most of all where that element is among its competing phases.", "r²SCAN can give a metal moments that are too large, or that the real one lacks, and can choose the wrong order."], "caution": "The crystal's structure or ground state is in some doubt; see the notes after the results.", "structure": {"cell": {"a": 5.785}, "sites": [["Fe", "4a", 0, 0, 0], ["Fe", "8c", 0.25, 0.25, 0.25], ["Al", "4b", 0.5, 0.5, 0.5]], "relaxed_in": "r²SCAN", "starting_structure": "a calculated one from the Materials Project"}, "values": {"formation_energy_with_its_atom_put_in_its_element_eV": 0.92, "the_same_with_no_atom_moved_eV": 2.95, "element_as": "fcc Al (space group Fm-3m)", "change_of_net_moment_muB": 0.3}, "ground_state": {"method": "r²SCAN", "program": "dft", "energy_above_hull_meV_per_atom": 46, "magnetic_order": "ferromagnetic"}, "notes_on_the_results": {"notes": ["Relaxing moves the nearest atoms: 14 Fe by between 0.78 Å inwards and 0.16 Å outwards. The distances that shorten by 0.4 Å or more, to under 3.6 Å, are 6 Fe–Fe from 4.09 to 2.81 Å.", "The final run's finer k-points lowered the vacancy's energy by 0.20 eV, which is included. A learned potential (PET-OMat) gave DFT its first guess. It also pushed the atoms around this vacancy to look for other minima, and the lowest that it reached in that way led DFT to the form that counts. Such a search can miss a still lower one. Also relaxed: the same site from its first guess, 0.42 eV higher (its largest move is Fe's 0.29 Å). That comparison is only on the relaxation's coarser k-points.", "The remaining notes are on the crystal's structure and ground state.", "The crystal lies 46 meV per atom above another structure of this formula, one from our own calculations in space group R-3m."]}, "run_times": {"this_property": ["The learned potential PET-OMat, relaxations of a supercell with a vacancy (63 atoms, 1 defect position): 27 s on 16 vCPUs (Intel Xeon).", "r²SCAN relaxation in a fixed cell, 3 runs (3×3×3 k-mesh, spin-polarised): from 39 s (63 atoms, 4 steps) to 74 s (64 atoms, 5 steps) on 16 vCPUs (AMD EPYC), summing to 2.9 min.", "r²SCAN single point, 2 runs (4 atoms, spin-polarised): 7 s (432 k-points) and 10 s (3,456 k-points) on 4 vCPUs (AMD EPYC).", "r²SCAN single point, 2 runs (63 atoms, spin-polarised): 43 s (3×3×3 k-mesh) and 2.6 min (6×6×6 k-mesh) on 16 vCPUs (AMD EPYC).", "Together these used 1.8 vCPU-hours.", "Its runs, timed or not, include those on the perfect crystal, but not any shared ones behind its element's energy."]}}